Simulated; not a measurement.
{"formula": "Sr2Ag4Ga3Ge", "space_group": "P-4m2", "property": "electric field gradients and quadrupole couplings", "method": {"name": "r²SCAN", "program": "dft", "known_error": "In our tests on 74 crystals, 83 quadrupole couplings of various elements lay typically 10% from the measured ones, and within 25% four times in five, though small ones can be far off."}, "caution": "Some of these results are doubtful; see the notes after them.", "structure": {"cell": {"a": 4.538, "c": 10.636}, "sites": [["Sr", "2g", 0, 0.5, 0.2547], ["Ag", "1a", 0, 0, 0], ["Ag", "1b", 0.5, 0.5, 0], ["Ag", "2g", 0, 0.5, 0.6327], ["Ga", "1c", 0.5, 0.5, 0.5], ["Ga", "2g", 0, 0.5, 0.8766], ["Ge", "1d", 0, 0, 0.5]], "relaxed_in": "r²SCAN", "starting_structure": "a calculated one from the Alexandria database"}, "values": {"sites": null}, "ground_state": {"method": "r²SCAN", "program": "dft", "energy_above_hull_meV_per_atom": 96, "magnetic_order": "none"}, "notes_on_the_results": {"notes": ["The gradients are for atoms at rest. Vzz is the tensor's principal value of largest size, in 10²¹ V/m², and η its asymmetry. C_Q is the size of eQVzz/h, for ⁶⁹Ga, which has spin 3/2 and Q = +171 mb (Stone, IAEA, INDC(NDS)-0833, 2021). A site's number counts its element's sites in the structure's order. None is given as a value, since a gradient at Ga didn't settle.", "At Ga1, Vzz = −6.86 along c and η = 0, so ⁶⁹Ga has C_Q = 28.4 MHz and its NQR line at 14.2 MHz.", "The gradient at Ga2 didn't settle, since its Vzz of about +0.20 changes by 0.11 on a coarser mesh of k-points.", "By Löwdin's projections, Ga1's p orbital along the axis of Vzz holds 0.90 electrons, and the two across it 0.67 each on average. These counts move charge from anions to cations, so they compare only between sites with like neighbours, and to about 0.03 electron. In our tests such counts followed large changes of a gradient, but not always those of about 10%.", "Vzz at other sites: Sr +1.08 (with η = 0.96, so of unsure sign), Ag1 +4.20, Ag2 +4.57, Ag3 +2.16 (with η = 0.86, so of unsure sign), Ge −8.59.", "At another element's site that isn't called unsure, a coarser mesh of k-points may change the gradient by up to a quarter, or by 0.04 × 10²¹ V/m² where it is small."]}, "run_times": {"this_property": ["r²SCAN single point with electric field gradients (10 atoms, 1,800 k-points): 25 s on 16 vCPUs (AMD EPYC).", "r²SCAN single point with electric field gradients (10 atoms, 800 k-points): 58 s on 4 vCPUs (AMD EPYC).", "r²SCAN single point (10 atoms, 384 k-points): 45 s on 4 vCPUs (AMD EPYC).", "Together these used 14 vCPU-minutes."]}}